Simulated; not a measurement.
{"formula": "V3Ni5Sb5", "space_group": "C2", "property": "orbital make-up of the electronic states", "method": {"name": "r²SCAN, with Löwdin's projections of the states", "program": "our DFT code", "known_error": "In our tests on 61 crystals, our DFT code and VASP agreed within 0.05 eV on a centre and 1 point on a share nine times in ten, but another choice of orbitals often changes a share by 10 to 60% of itself, and typically moves a centre by 0.1 eV, or by 0.3 for an early metal's d and 0.7 for a metal's p."}, "notes": ["Our DFT code projects the states on free atoms' orbitals, made orthogonal by Löwdin's method, and our own script averages over energy, so counts and shares are approximate.", "A shell's centre is the mean energy of the middle 80% of its filled states, over all its element's atoms, and its marks are the means around their 10% and 90% points. Its count includes its share of the bonds, so a formally empty shell has one too.", "Energies are from the valence-band top, and states are counted down to −12 eV, or −17 for V 3d, Sb 5s and Sb 5p. A shell may have gaps between its marks, so its centre is a mean and needn't be a level. Weight in a distant band can pull a mark far out, and the centre too.", "The shares of the highest filled and the lowest empty state are means over any states that are degenerate with them. Those within 0.3 eV can differ, since a flatter band nearby can outweigh that state.", "The rest of the states lies in shells that aren't named, such as most elements' outer s, or in no orbital, as between the atoms. Most metals' empty p shells aren't projected on, so their neighbours' counts and shares take in part of that weight.", "These states are calculated without spin–orbit coupling, which would split Sb 5p."], "caution": "The crystal's structure or ground state is in some doubt; see the notes after the results.", "values": {"filled_shells": {"V 3d": {"electrons_per_atom": 4.0, "centre_eV": -1.93, "lower_mark_eV": -4.4, "upper_mark_eV": -0.4}, "Ni 3d": {"electrons_per_atom": 8.9, "centre_eV": -2.44, "lower_mark_eV": -3.8, "upper_mark_eV": -1.2}, "Sb 5s": {"electrons_per_atom": 1.6, "centre_eV": -9.83, "lower_mark_eV": -10.9, "upper_mark_eV": -5.9}, "Sb 5p": {"electrons_per_atom": 3.7, "centre_eV": -3.34, "lower_mark_eV": -5.5, "upper_mark_eV": -0.8}}, "shares_within_0.3_eV_of_the_valence_band_top_percent": {"V 3d": 41, "Ni 3d": 29, "Sb 5p": 23, "Sb 5s": 1, "the rest": 6}, "shares_within_0.3_eV_of_the_conduction_band_bottom_percent": {"V 3d": 68, "Ni 3d": 23, "Sb 5p": 6, "Sb 5s": 1, "the rest": 2}, "shares_of_the_highest_filled_state_percent": {"V 3d": 39, "Sb 5p": 28, "Ni 3d": 26, "the rest": 7}, "shares_of_the_lowest_empty_state_percent": {"V 3d": 52, "Ni 3d": 36, "Sb 5p": 9, "the rest": 3}}, "structure": {"cell": {"a": 12.741, "b": 5.799, "c": 9.057, "beta": 134.96}, "sites": [["V", "2a", 0, 0, 0], ["V", "4c", 0.1971, 0.9885, 0.7966], ["Ni", "2b", 0, 0.1976, 0.5], ["Ni", "4c", 0.1099, 0.7602, 0.9169], ["Ni", "4c", 0.196, 0.238, 0.2751], ["Sb", "2a", 0, 0.5033, 0], ["Sb", "4c", 0.1146, 0.9821, 0.405], ["Sb", "4c", 0.1763, 0.4878, 0.7775]], "relaxed_in": "r²SCAN", "starting_structure": "a calculated one from the Open Quantum Materials Database"}, "ground_state": {"method": "r²SCAN", "program": "our DFT code", "energy_above_hull_meV_per_atom": 0, "magnetic_order": "none"}, "notes_on_the_results": {"notes": ["The remaining notes are on the crystal's structure and ground state.", "Without spin–orbit coupling, a narrow gap in r²SCAN of a compound of Sb, Te, Hg or Tl can be too wide as well as too narrow."]}, "run_times": {"this_property": ["Our DFT code, r²SCAN single point with density of states (13 atoms, 6×6×6 k-mesh, 12×12×12 k-mesh for the density of states): 5.2 min on 16 vCPUs (Intel Xeon)."]}}